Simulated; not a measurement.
{"formula": "ZnGeP2", "space_group": "I-42d", "property": "relaxed structure and ground state", "method": {"name": "HSEsol", "program": "dft", "in_general": "The crystal is relaxed with density functional theory in a plane-wave PAW code, using HSEsol, a hybrid of PBEsol with a quarter of exact exchange at short range, with spin. DFT starts from a learned potential's guess (PET-MAD or PET-OMat) where that lies near the starting structure, and from the starting structure too where the guess goes far. A few collinear magnetic orders are tried wherever a moment survives, and the relaxation keeps the starting symmetry unless such an order lowers it. All this is at 0 K, for perfectly ordered crystals, without zero-point energy, spin–orbit coupling, a Hubbard U or long-range dispersion forces. Here r²SCAN relaxes each crystal first and searches its magnetic orders. HSEsol then relaxes it again on a coarser k-mesh, and its energy is corrected to the usual mesh by the change that r²SCAN shows between the two. In HSE06, where we tested it, that leaves an error of about 2 meV per atom in an insulator, and up to 20 in a metal. Where both functionals give a crystal no moments and a gap of over 0.15 eV, and r²SCAN shows that the coarser mesh displaces its structure, that is corrected in the same way.", "caveats": ["HSEsol keeps HSE06's screening length, which HSE06's authors chose partly by its agreement with 13 solids' measured band gaps, and this crystal may have been among them."]}, "values": {"volume_Å3_per_atom": 19.59, "density_g_per_cm3": 4.24, "formation_energy_eV_per_atom": -0.272, "band_gap_eV": 1.8, "least_direct_gap_eV": 1.91, "magnetic_order": "none"}, "structure": {"cell": {"a": 5.424, "c": 10.655}, "sites": [["Zn", "4a", 0, 0, 0], ["Ge", "4b", 0, 0, 0.5], ["P", "8d", 0.256, 0.25, 0.125]], "relaxed_in": "HSEsol", "starting_structure": "a measured one from the Crystallography Open Database", "before_relaxation": {"space_group": "I-42d", "cell": {"a": 5.46, "c": 10.76}, "sites": [["Zn", "4a", 0, 0, 0], ["Ge", "4b", 0, 0, 0.5], ["P", "8d", 0.264, 0.25, 0.125]]}}, "measured": ["Measured at an unlisted temperature: a = 5.460 Å and c = 10.760 Å (Pfister, Acta Crystallographica 11, 221, 1958; COD 2310649). The relaxed volume is 2.3% smaller. In the measured cell, the relaxed fractional coordinates put every atom within 0.05 Å of its measured place."], "notes_on_the_results": {"notes": ["Relaxed ZnGeP₂: space group I-42d, 8 atoms in the primitive cell, 19.59 Å³ per atom, 4.24 g/cm³", "Neighbours: Zn has 4 P at 2.35 Å [ZnP₄ tetrahedron]. Ge has 4 P at 2.32 Å [GeP₄ tetrahedron]. P has 2 Ge at 2.32 Å and 2 Zn at 2.35 Å. The shortest Zn–Zn distance is 3.80 Å, Zn–Ge 3.80 Å and Ge–Ge 3.80 Å.", "Formation energy: −0.272 eV per atom, from hcp Zn (space group P6_3/mmc), Ge (space group Fd-3m) and black P (space group Cmce; measured enthalpies start from red P or else from white P, which lies higher).", "Magnetism: no moments.", "r²SCAN had relaxed the crystal to 19.89 Å³ per atom.", "Band gap (HSEsol): 1.80 eV, indirect, from Γ to a point near k = (0.14, 0, 1). The least direct gap is 1.91 eV, at Γ. On this structure r²SCAN's gap is 1.43 eV, and its least direct gap is 1.59 eV. Here k is in the reciprocal axes of the conventional cell."]}, "run_times": {"this_calculation": ["r²SCAN single point, 4 runs (8 atoms): from 7 s (245 k-points) to 15 s (75 k-points, spin-polarised) on 4 vCPUs (Intel Xeon), summing to 42 s.", "r²SCAN relaxation (8 atoms, 75 k-points, 4 steps): 15 s on 4 vCPUs (Intel Xeon).", "HSEsol relaxation (8 atoms, 32 k-points, 4 steps): 59 s on 16 vCPUs (Intel Xeon).", "r²SCAN single point with band energies, 2 runs (8 atoms, 75 k-points): 5 s (bands at 16 k-points) and 41 s (bands at 62 k-points) on 4 vCPUs (Intel Xeon).", "HSEsol single point with band energies (8 atoms, 5×5×5 k-mesh, bands at 3 k-points): 2.5 min on 16 vCPUs (Intel Xeon).", "Together these used 62 vCPU-minutes."]}}